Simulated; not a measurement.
{"material": "amorphous Si₆₂Al₁₈P₁₃Mg₇ oxide", "family": "silicate glasses and oxynitrides", "design": {"base": "Si", "second": "Al", "second_percent": 18, "third": "Mg", "third_percent": 7, "fourth": "P", "fourth_percent": 13, "nitrogen": 0}, "nominal_atomic_percent": {"Al": 6.2, "Mg": 2.41, "O": 65.58, "P": 4.48, "Si": 21.34}, "method": "One cell of this glass, which learned potentials quenched from the melt and DFT then relaxed. One cell's values scatter about the glass's. Springs kept the hot anions from pairing. So fast a quench leaves more disorder than a real glass has, and the composition may really crystallise or unmix. VASP then calculated the cells in r²SCAN+rVV10 at one k-point, without spin. A cell counts as relaxed if no force is over 0.15 eV/Å. A learned potential proposes how the ions follow a strain or a field, and directions in which it slides are pinned. That can leave one cell's modulus a fifth too high. The moduli are Voigt's averages, an upper bound. Neighbours are counted within 1.32 times the cation's usual distance to its three nearest anions, and their means are over the cations. The mean bond length averages each kind of bond's median. The formation energy is from the elements' crystals and molecules, whose runs had their own cutoff and k-meshes, with no correction. The electrons' responses are plain r²SCAN's. The spectrum is of independent electrons on a finer mesh, with the empty bands raised by HSE06's shift. Tauc's line is fitted where α is 30,000 to 200,000 per cm, and no gap is given where it ends well below the cells' lowest transitions. The index is at 633 nm, from ε∞ in a finite field, with that spectrum's dispersion.", "check_against_measurements": {"summary": "Against measurements on dense films and bulk glasses of oxides and oxynitrides, this method's mean error, and its root-mean-square error in a change, were: density 1% low and 5% (45 cases); Young's modulus 18% low and 21% (29 cases); index 1% high and 3% (34 cases); dielectric constant κ 3% low and 37% (76 cases); Tauc gap 13% low and 23% (31 cases, and 1 with no value). Over amorphous materials of all sorts, they were 1% high and 2% for 50 bond lengths, and 1% high and 13% for 53 coordination numbers. No formation energy or thermal conductivity was compared.", "properties": {"density": {"bar": "met", "least_change_taken_as_resolved": "12%"}, "Young's modulus": {"bar": "missed, with an error in a change of 21% (23% among films), against a bar of 11% and 64% for predicting no change", "least_change_taken_as_resolved": "26%"}, "refractive index": {"bar": "missed, with an error in a change of 4.1% among films, against a bar of 3.5% and 19% for predicting no change", "least_change_taken_as_resolved": "7%"}, "dielectric constant κ": {"bar": "missed, with an error in a change of 37% (45% among films), against a bar of 15% and 90% for predicting no change", "least_change_taken_as_resolved": "57%"}, "Tauc gap": {"bar": "missed, with an error in a change of 23%, against a bar of 9% and 39% for predicting no change", "least_change_taken_as_resolved": "26%"}, "mean bond length": {"bar": "missed, with an error in a change of 2.7% among films, against a bar of 2% and 22% for predicting no change", "least_change_taken_as_resolved": "4%"}, "mean coordination number": {"bar": "missed, with an error in a change of 13% (15% among films), against a bar of 10% and 69% for predicting no change", "least_change_taken_as_resolved": "17%"}}}, "atoms_in_the_cell": {"Al": 7, "Mg": 2, "O": 67, "P": 5, "Si": 21}, "density_g_per_cm3": 2.381, "youngs_modulus_gpa": 71.208, "mean_coordination": 4.029, "mean_bond_length_angstrom": 1.663, "formation_energy_ev_per_atom": -2.918, "static_dielectric_constant": 4.531, "refractive_index": 1.499, "tauc_gap_ev": 6.976, "bulk_modulus_gpa": 44.26, "shear_modulus_gpa": 28.903, "electronic_dielectric_constant": 2.222, "hse06_gap_between_levels_at_gamma_ev": 6.01, "failures": [], "structure_from_the_learned_potential": {"cubic_cell_side_angstrom": 11.273, "positions_angstrom": {"Al": [[3.991, 3.798, 9.617], [6.193, 10.779, 8.687], [6.649, 10.733, 2.625], [2.352, 6.992, 6.393], [1.096, 1.817, 6.18], [2.459, 1.424, 3.353], [10.452, 10.838, 5.134]], "Mg": [[3.499, 9.44, 7.471], [6.58, 6.041, 2.915]], "O": [[1.556, 2.136, 4.622], [4.635, 4.029, 11.199], [8.609, 2.428, 4.964], [4.062, 5.379, 8.896], [5.214, 2.85, 8.668], [0.663, 3.273, 7.148], [3.945, 0.704, 4.041], [9.949, 8.388, 1.643], [8.629, 4.88, 5.849], [10.069, 0.766, 3.887], [1.497, 8.451, 6.877], [5.831, 0.3, 1.435], [11.217, 7.483, 8.901], [9.836, 7.106, 5.17], [11.249, 10.048, 8.338], [11.233, 4.977, 5.554], [0.872, 8.912, 0.22], [7.611, 0.746, 3.417], [10.728, 0.7, 6.547], [2.492, 2.646, 2.021], [6.456, 3.997, 4.703], [2.963, 5.787, 2.332], [9.189, 9.646, 5.018], [6.688, 2.439, 0.159], [6.993, 9.379, 8.097], [2.17, 8.776, 9.248], [8.048, 7.609, 3.458], [1.608, 5.626, 7.28], [5.038, 5.205, 6.504], [6.496, 4.499, 1.874], [5.031, 6.601, 3.77], [8.79, 7.346, 7.96], [7.598, 9.534, 1.814], [0.753, 10.254, 4.852], [0.574, 6.576, 1.392], [9.072, 2.591, 2.522], [7.148, 3.065, 7.079], [4.282, 10.368, 5.997], [4.863, 2.606, 6.191], [2.471, 2.912, 9.448], [9.383, 6.203, 10.209], [7.872, 6.894, 1.055], [10.501, 5.19, 7.971], [3.8, 4.326, 4.336], [7.376, 7.898, 5.936], [2.738, 7.086, 0.02], [2.15, 0.297, 10.064], [6.808, 0.106, 10.173], [1.784, 0.63, 7.311], [3.176, 9.58, 3.926], [4.416, 10.454, 8.922], [7.13, 4.91, 10.691], [0.184, 3.584, 2.11], [3.472, 9.704, 11.248], [9.678, 5.006, 3.455], [6.233, 6.851, 8.136], [9.352, 4.647, 0.897], [3.854, 7.43, 7.226], [1.792, 4.521, 0.44], [1.689, 0.038, 2.618], [6.154, 0.83, 7.47], [5.626, 10.118, 3.902], [2.508, 6.601, 4.76], [4.458, 1.037, 10.782], [0.09, 1.378, 9.12], [1.025, 8.692, 2.809], [0.857, 2.254, 0.127]], "P": [[1.388, 3.223, 1.19], [4.284, 10.541, 4.505], [5.802, 2.288, 7.414], [8.82, 1.574, 3.668], [0.407, 4.749, 7.032]], "Si": [[1.476, 1.767, 9.919], [6.037, 0.973, 0.017], [8.604, 8.171, 4.935], [0.25, 8.167, 1.525], [0.313, 0.296, 7.922], [2.344, 8.612, 10.876], [9.826, 5.526, 4.972], [7.702, 3.592, 5.643], [3.66, 11.022, 10.271], [3.61, 5.924, 3.81], [8.375, 5.655, 0.071], [0.824, 8.677, 8.317], [4.959, 4.07, 5.389], [7.305, 7.919, 7.567], [9.916, 6.558, 8.754], [2.073, 6.032, 1.061], [4.799, 6.202, 7.769], [9.877, 3.982, 2.224], [6.158, 3.961, 0.42], [1.624, 10.004, 3.533], [8.386, 8.19, 1.929]]}}, "structure_relaxed_by_dft": {"cubic_cell_side_angstrom": 11.273, "positions_angstrom": {"Al": [[3.994, 3.786, 9.622], [6.187, 10.778, 8.673], [6.655, 10.754, 2.636], [2.357, 6.994, 6.391], [1.089, 1.824, 6.18], [2.451, 1.43, 3.364], [10.448, 10.843, 5.134]], "Mg": [[3.507, 9.418, 7.476], [6.576, 6.073, 2.879]], "O": [[1.536, 2.148, 4.618], [4.63, 4.019, 11.211], [8.621, 2.437, 4.964], [4.066, 5.365, 8.897], [5.223, 2.842, 8.681], [0.673, 3.28, 7.151], [3.925, 0.704, 4.074], [9.957, 8.385, 1.662], [8.621, 4.886, 5.849], [10.063, 0.766, 3.885], [1.509, 8.457, 6.875], [5.84, 0.303, 1.429], [11.22, 7.484, 8.894], [9.835, 7.113, 5.167], [11.25, 10.052, 8.338], [11.223, 4.971, 5.562], [0.871, 8.904, 0.215], [7.607, 0.767, 3.426], [10.722, 0.708, 6.542], [2.485, 2.654, 2.037], [6.45, 3.968, 4.702], [2.961, 5.782, 2.327], [9.182, 9.65, 5.009], [6.7, 2.443, 0.153], [6.992, 9.379, 8.085], [2.175, 8.782, 9.245], [8.045, 7.601, 3.454], [1.6, 5.637, 7.272], [5.043, 5.207, 6.498], [6.512, 4.505, 1.874], [5.034, 6.598, 3.763], [8.796, 7.347, 7.948], [7.61, 9.549, 1.839], [0.746, 10.251, 4.852], [0.575, 6.569, 1.39], [9.072, 2.593, 2.528], [7.144, 3.058, 7.083], [4.291, 10.347, 6.005], [4.849, 2.611, 6.214], [2.475, 2.91, 9.449], [9.38, 6.206, 10.208], [7.871, 6.905, 1.051], [10.504, 5.188, 7.971], [3.797, 4.32, 4.334], [7.368, 7.889, 5.929], [2.739, 7.08, 0.009], [2.153, 0.291, 10.06], [6.802, 0.111, 10.159], [1.777, 0.636, 7.306], [3.18, 9.58, 3.935], [4.418, 10.446, 8.922], [7.116, 4.916, 10.684], [0.178, 3.583, 2.093], [3.477, 9.7, 11.251], [9.686, 5.008, 3.454], [6.241, 6.843, 8.141], [9.34, 4.647, 0.893], [3.857, 7.421, 7.231], [1.794, 4.512, 0.436], [1.697, 0.039, 2.622], [6.144, 0.832, 7.469], [5.62, 10.14, 3.9], [2.512, 6.596, 4.76], [4.46, 1.037, 10.782], [0.091, 1.38, 9.125], [1.044, 8.685, 2.807], [0.876, 2.243, 0.137]], "P": [[1.39, 3.222, 1.193], [4.281, 10.542, 4.518], [5.798, 2.29, 7.424], [8.823, 1.581, 3.672], [0.408, 4.751, 7.035]], "Si": [[1.479, 1.764, 9.921], [6.041, 0.979, 0.012], [8.595, 8.172, 4.931], [0.257, 8.163, 1.527], [0.304, 0.3, 7.921], [2.346, 8.61, 10.873], [9.824, 5.529, 4.971], [7.699, 3.592, 5.647], [3.664, 11.019, 10.273], [3.611, 5.92, 3.806], [8.367, 5.657, 0.065], [0.826, 8.68, 8.312], [4.956, 4.065, 5.389], [7.307, 7.913, 7.563], [9.919, 6.559, 8.754], [2.075, 6.025, 1.054], [4.805, 6.194, 7.772], [9.875, 3.986, 2.218], [6.159, 3.962, 0.421], [1.627, 10.001, 3.538], [8.391, 8.196, 1.931]]}}, "run_times": ["melt and quench on the learned potential PET-MAD-S 1.6 (with VASP's single points, to correct its pressure), 6 runs (96 to 102 atoms): 4,620 to 5,159 s each on 4 vCPUs (AMD EPYC).", "r²SCAN+rVV10 relaxation in VASP, 6 runs (96 to 102 atoms): 209 to 769 s each on 16 vCPUs (AMD EPYC, Intel Xeon).", "r²SCAN response to a field in VASP, 4 runs (98 to 102 atoms): 731 to 1,572 s each on 16 vCPUs (AMD EPYC, Intel Xeon).", "r²SCAN+rVV10 force constants in VASP, 4 runs (98 to 102 atoms): 478 to 1,197 s each on 16 vCPUs (AMD EPYC, Intel Xeon).", "r²SCAN+rVV10 elastic constants in VASP, 6 runs (96 to 102 atoms): 720 to 1,066 s each on 16 vCPUs (AMD EPYC, Intel Xeon).", "HSE06 levels in VASP, 4 runs (98 to 102 atoms): 119 to 147 s each on 16 vCPUs (AMD EPYC, Intel Xeon).", "r²SCAN optical spectrum in VASP, 4 runs (98 to 102 atoms): 397 to 749 s each on 16 vCPUs (AMD EPYC, Intel Xeon).", "r²SCAN response to a field in VASP (again, by damped steps, as the Born charges had missed their sum rule), 2 runs (99 to 102 atoms): 2,316 to 2,461 s each on 16 vCPUs (AMD EPYC)."]}